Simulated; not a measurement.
{"material": "Dy on InAs(001)", "family": "semiconductors under one contact", "design": {"semiconductor": "InAs", "face": "(001)", "contact": "Dy"}, "name": "Dy on InAs(001)", "semiconductor": "InAs", "semiconductor_face": "(001)", "contact": "Dy", "contact_structure": "hcp", "contact_space_group": "P6_3/mmc", "spin": "none, so any magnetic order is left out", "terminating_element": null, "segregated_element": null, "method": "Periodic cells of alternating semiconductor and contact, each with two interfaces and its own orientation of the contact, which takes the strain. The learned potential PET-MAD chose each cell's endings and arrangement. Our DFT code then relaxed all but the semiconductor's middle in r²SCAN (PAW, 480 eV). A barrier joins r²SCAN's Fermi level to the bulk's HSE06 band edges through the electrostatic potential in that middle, with spin–orbit coupling in the valence edge. It and the interface energy are means of the cell's two interfaces. The interface energy is against the bulk semiconductor and the strained contact, whose strain energy is the learned potential's, at the chemical potentials given, which are in the middle of any range that is left free, and against the pure element for any added atoms. That with no reservoir has each cell at the potentials that favour it least, of those that the two crystals allow. A relaxation has settled once its forces are under 0.12 eV/Å and the next step promises under 0.03 eV, or once they are under 0.35 eV/Å and two steps have gained under 0.03 eV.", "check_against_measurements": {"summary": "The calculated electron barriers were compared with 84 published values, for cleanly laid metals and a few silicides on 16 semiconductors, and their difference between two semiconductors under one contact was 0.42 eV off (root mean square), or 0.38 eV without two partly finished cases. Diamond, SiC, GaN and ZnO were then set aside, as their barriers had been 0.6 to 1.2 eV off in separate checks of changing the contact, and on the other eleven it was 0.30 eV off, against 0.58 eV for predicting none, with barriers that were 0.16 eV too low on average, and nearly 0.4 eV on ZnS, ZnTe and CdTe. The difference between two contacts on one III–V crystal was worse than predicting none, and so was that between two nitrides or other such compounds on Si or Ge. On Ge, counting a later comparison, six of the seven contacts that were calculated under 0.35 eV measure 0.49 to 0.60. The ordered alloys, InAs, GaSb, AlSb, AlP, BP, BAs, BeTe, CdSe, the polar faces of CdS, compound contacts on any of these but Si and Ge, hole barriers, interface energies and the effect of changing the face are unchecked.", "properties": {"electron barrier": {"bar": "missed, with an error in a change of 0.42 eV, against a bar of 0.40 and 1.50 for predicting no change, once two partly finished cases are counted", "least_change_taken_as_resolved": "0.45 eV"}}, "failed": {"a barrier's change between two contacts on one III–V crystal": "an error in a change of 0.22 eV, against a bar of 0.40 and 0.17 for predicting no change", "a barrier's change between two nitrides or other such compounds on Si or Ge": "an error in a change of 0.36 eV, against a bar of 0.40 and 0.26 for predicting no change"}}, "known_limit": "Where our DFT code holds a lanthanide's 4f shell in the core, it uses pslibrary's PAW files with an added f projector. That projector was set by agreement with VASP, so a repeat in VASP isn't wholly independent.", "notes": ["arsenic's chemical potential is against its layers as r²SCAN relaxed them, which lie much further apart than in grey arsenic", "the 4f electrons of Dy are held in the core, as for a trivalent atom", "every interface is clean and at 0 K; the search lets the outer 3 to 4 Å of each crystal mix, which for a reactive metal can take up most or all of the contact, as that may be only 11 Å thick", "the search is short and can miss the lowest arrangement, and the barriers have no image lowering or band bending", "the k-mesh is shifted to leave out the zone's centre, so states at a band's very edge aren't sampled; a negative barrier means that the Fermi level lies in the band, and its size is rough", "VASP supplied the band edges' small steps from the k-mesh to the true extrema, and the spin–orbit shift", "the learned potential was given Y in place of Dy"], "caution": "Some of these results are doubtful; see the notes after them.", "electron_barrier_eV": -0.62, "hole_barrier_eV": 0.87, "hse06_band_gap_eV": 0.25, "interface_energy_J_per_m2": -3.32, "interface_energy_with_no_reservoir_J_per_m2": -3.1, "values_are": "means over the cells", "cells_without_a_result": 0, "barrier_standard_error_eV": 0.14, "barrier_standard_error_is": "from the 0.14 eV by which such a contact's cells usually scatter", "chemical_potentials_against_the_elements_eV": {"In": -0.39, "As": -0.39, "Dy": 0.0}, "cells": [{"contact_face": "(0001)", "contact_strains_percent": [0.9, -2.9], "area_angstrom2": 56.0, "formula": "As28Dy26In24", "electron_barrier_eV": -0.62, "hole_barrier_eV": 0.87, "interface_energy_J_per_m2": -3.32, "rough_electron_barriers_at_the_semiconductors_upper_and_lower_faces_from_the_field_in_its_middle_eV": [-0.72, -0.52], "k_mesh": [6, 4, 1], "largest_force_eV_per_angstrom": 0.101, "relaxation_settled": true, "thickest_mixed_layer_angstrom": 7.5, "contact_atoms": 26, "contact_atoms_over_3.6_angstrom_from_the_semiconductors": 1, "structure_from_the_learned_potential": {"lattice_angstrom": [[4.319, 4.319, 0.0], [-8.638, 4.319, 0.0], [3.409, -1.168, 39.752]], "species": ["As", "As", "Dy", "Dy", "Dy", "Dy", "Dy", "In", "Dy", "As", "As", "Dy", "Dy", "In", "In", "Dy", "Dy", "As", "As", "In", "In", "In", "As", "As", "As", "In", "In", "In", "As", "As", "As", "In", "In", "In", "As", "As", "As", "In", "In", "In", "As", "As", "As", "In", "In", "In", "As", "As", "As", "In", "In", "In", "As", "As", "As", "In", "In", "Dy", "Dy", "Dy", "As", "Dy", "As", "Dy", "In", "Dy", "As", "As", "Dy", "Dy", "Dy", "Dy", "Dy", "Dy", "Dy", "Dy", "Dy", "Dy"], "cartesian_positions_angstrom": [[-4.11, 7.08, -17.74], [-4.66, 1.727, -17.969], [-2.305, 3.468, -17.221], [1.24, 3.515, -18.333], [-5.516, 6.199, -15.444], [-0.089, 0.917, -16.129], [-1.847, 6.695, -15.608], [0.963, 4.556, -15.411], [-1.927, 3.464, -13.74], [-3.7, 6.248, -13.216], [0.673, 1.89, -13.346], [2.949, 4.074, -12.693], [-5.883, 4.401, -12.559], [-0.031, 5.854, -13.032], [-2.859, 2.661, -10.84], [-2.282, 5.735, -10.778], [0.316, 2.31, -10.492], [2.28, 4.478, -9.953], [-6.701, 4.227, -9.911], [-0.323, 4.561, -8.489], [-4.272, 4.19, -8.636], [4.228, 4.208, -8.132], [-4.313, 6.279, -6.894], [0.016, 2.253, -6.954], [-0.007, 6.56, -6.837], [-2.16, 2.16, -5.344], [-2.16, 6.478, -5.344], [2.16, 2.16, -5.344], [-2.16, 4.319, -3.818], [-6.478, 4.319, -3.818], [2.16, 4.319, -3.818], [-4.319, 8.638, -2.29], [0.0, 4.319, -2.29], [-4.319, 4.319, -2.29], [0.0, 2.16, -0.764], [-4.319, 2.16, -0.764], [-4.319, 6.478, -0.764], [-2.16, 6.478, 0.764], [-6.478, 6.478, 0.764], [-2.16, 2.16, 0.764], [-6.478, 4.319, 2.29], [2.16, 4.319, 2.29], [-2.16, 4.319, 2.29], [0.0, 4.319, 3.818], [-4.319, 4.319, 3.818], [0.0, 0.0, 3.818], [-4.319, 2.16, 5.344], [-4.319, 6.478, 5.344], [0.0, 2.16, 5.344], [-6.478, 6.394, 6.851], [-2.144, 2.235, 6.828], [-2.169, 6.533, 6.877], [2.061, 4.317, 8.21], [-2.076, 4.379, 8.461], [-6.61, 4.305, 8.68], [-4.177, 3.543, 9.907], [3.766, 3.95, 10.123], [0.167, 4.298, 10.218], [-2.537, 6.337, 10.628], [-6.203, 5.609, 11.434], [-0.336, 1.94, 11.536], [-3.027, 2.497, 12.52], [-1.305, 4.993, 12.706], [3.952, 4.103, 13.322], [-5.905, 3.31, 13.654], [0.3, 3.32, 14.149], [-6.009, 6.187, 14.379], [-2.036, 1.43, 14.997], [-3.373, 5.165, 14.812], [-0.161, 6.222, 16.456], [-6.859, 4.375, 16.49], [2.62, 3.478, 16.912], [-1.282, 2.889, 17.465], [0.949, 4.695, 19.773], [0.475, 1.044, 19.531], [-1.012, 7.752, 19.8], [-2.13, 3.413, 21.162], [-3.335, 5.62, 18.199]]}, "structure_relaxed_in_r2scan": {"lattice_angstrom": [[4.319, 4.319, 0.0], [-8.638, 4.319, 0.0], [3.396, -1.175, 39.634]], "species": ["As", "As", "Dy", "Dy", "Dy", "Dy", "Dy", "In", "Dy", "As", "As", "Dy", "Dy", "In", "In", "Dy", "Dy", "As", "As", "In", "In", "In", "As", "As", "As", "In", "In", "In", "As", "As", "As", "In", "In", "In", "As", "As", "As", "In", "In", "In", "As", "As", "As", "In", "In", "In", "As", "As", "As", "In", "In", "In", "As", "As", "As", "In", "In", "Dy", "Dy", "Dy", "As", "Dy", "As", "Dy", "In", "Dy", "As", "As", "Dy", "Dy", "Dy", "Dy", "Dy", "Dy", "Dy", "Dy", "Dy", "Dy"], "cartesian_positions_angstrom": [[-4.126, 7.15, -17.699], [-4.664, 1.756, -17.936], [-2.283, 3.422, -17.178], [1.294, 3.521, -18.314], [-5.549, 6.2, -15.446], [-0.087, 0.919, -16.092], [-1.911, 6.657, -15.64], [0.958, 4.518, -15.398], [-1.989, 3.498, -13.74], [-3.781, 6.241, -13.164], [0.624, 1.883, -13.292], [2.898, 4.096, -12.741], [-5.962, 4.324, -12.644], [-0.087, 5.902, -13.068], [-2.83, 2.604, -10.888], [-2.346, 5.718, -10.744], [0.329, 2.238, -10.445], [2.313, 4.406, -9.99], [-6.604, 4.23, -9.917], [-0.325, 4.571, -8.507], [-4.206, 4.199, -8.624], [4.28, 4.188, -8.173], [-4.316, 6.295, -6.848], [0.017, 2.248, -6.958], [-0.002, 6.551, -6.82], [-2.16, 2.16, -5.344], [-2.16, 6.478, -5.344], [2.16, 2.16, -5.344], [-2.16, 4.319, -3.818], [-6.478, 4.319, -3.818], [2.16, 4.319, -3.818], [-4.319, 8.638, -2.29], [0.0, 4.319, -2.29], [-4.319, 4.319, -2.29], [0.0, 2.16, -0.764], [-4.319, 2.16, -0.764], [-4.319, 6.478, -0.764], [-2.16, 6.478, 0.764], [-6.478, 6.478, 0.764], [-2.16, 2.16, 0.764], [-6.478, 4.319, 2.29], [2.16, 4.319, 2.29], [-2.16, 4.319, 2.29], [0.0, 4.319, 3.818], [-4.319, 4.319, 3.818], [0.0, 0.0, 3.818], [-4.319, 2.16, 5.344], [-4.319, 6.478, 5.344], [0.0, 2.16, 5.344], [-6.476, 6.382, 6.888], [-2.145, 2.232, 6.849], [-2.164, 6.513, 6.899], [2.054, 4.319, 8.199], [-2.026, 4.354, 8.441], [-6.607, 4.287, 8.643], [-4.195, 3.662, 9.91], [3.62, 3.947, 10.236], [0.202, 4.302, 10.245], [-2.536, 6.37, 10.558], [-6.21, 5.61, 11.52], [-0.345, 1.95, 11.522], [-3.054, 2.494, 12.503], [-1.357, 4.986, 12.681], [3.897, 4.126, 13.353], [-5.926, 3.277, 13.652], [0.274, 3.312, 14.139], [-6.015, 6.189, 14.389], [-2.102, 1.393, 14.98], [-3.38, 5.17, 14.834], [-0.173, 6.232, 16.484], [-6.868, 4.367, 16.463], [2.645, 3.42, 16.932], [-1.304, 2.826, 17.468], [0.928, 4.739, 19.719], [0.461, 1.044, 19.467], [-1.004, 7.84, 19.761], [-2.132, 3.453, 21.078], [-3.253, 5.603, 18.183]]}}], "notes_on_the_results": {"notes": ["in cell 1 the two interfaces together are rich in the semiconductor's anions, as the search could choose among a face's endings and add atoms; a real contact with fewer to draw on could have another barrier", "at electron barriers under 0.11 eV the Fermi level is inside r²SCAN's own conduction band, whose electrons may hold the barrier up", "in its cell the two crystals have mixed, so the interface isn't abrupt: the barrier there is that of the mixed layer found, and not of the contact's own crystal and face, and the interface energy includes the heat of that reaction, as far as this thin cell and short search let it go", "the search could add or remove atoms at the chemical potentials given, as if from a reservoir, and the interface energy includes what that gained; had the two crystals been their only source, with pure elements left over, the same cells would give −3.10 J/m², or less if those elements reacted in turn", "in cell 1 the thin contact has sheared, changed its structure or lost its order, as most atoms in its middle have left its crystal's sites, and the interface energy includes what that gained"]}, "run_times": ["structure search with the learned potential PET-MAD (78 atoms): 358 s on 16 vCPUs (AMD EPYC).", "r²SCAN relaxation in our DFT code (78 atoms): 308 s on 16 vCPUs (Intel Xeon).", "r²SCAN single point in our DFT code (78 atoms): 449 s on 16 vCPUs (AMD EPYC)."]}